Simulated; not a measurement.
{"formula": "Mn3ZnCN", "space_group": "P-3m1", "property": "magnetocrystalline anisotropy and orbital moments", "method": {"name": "r²SCAN with spin–orbit coupling, in the projected form, by second variation, summed by tetrahedra, without the spins' canting", "program": "dft", "known_error": "On 20 ferromagnetic metals in our tests, given their measured structures and orders, it had the measured easy direction for 16 and the anisotropy constant within a factor of two for 10, but another order can reverse its sign. r²SCAN has no unique form for spins that can tilt. On 60 random magnets with small cells, in the DFT code but with smearing, older PAW data and coarser k-meshes, the spin–orbit part in its multicollinear form, which we trust less, differed from the projected form's by a median of 21%, and had the other sign for 6."}, "notes": ["The anisotropy is for 0 K, and includes the dipolar energy. We haven't tested the orbital moments against measurements.", "The remaining notes are on the crystal's structure and ground state.", "r²SCAN can give a metal moments that are too large, or that the real one lacks, and can choose the wrong order.", "r²SCAN's large moments on Mn made several metals' volumes over 5% too large in our tests."], "caution": "The crystal's structure or ground state is in some doubt; see the notes after the results.", "values": {"anisotropy_constant_MJ_per_m3": 0.26, "anisotropy_energy_meV_per_magnetic_atom": 0.035, "easy_axis": "[0.50 1 −0.39]", "hard_axis": "[0.50 1 0.05]", "direction_is_clear_of_the_k_point_error": true, "orbital_moments_μB": {"spins along [0.50 1 −0.39]": {"Mn2": -0.005, "Mn3": 0.004}, "spins along a": {"Mn2": -0.006, "Mn3": 0.004}}}, "structure": {"cell": {"a": 2.893, "c": 17.762}, "sites": [["Mn", "1a", 0, 0, 0], ["Mn", "1b", 0, 0, 0.5], ["Mn", "2d", "1/3", "2/3", 0.1284], ["Mn", "2d", "1/3", "2/3", 0.3665], ["Zn", "2c", 0, 0, 0.2464], ["C", "2d", "1/3", "2/3", 0.9296], ["N", "2d", "1/3", "2/3", 0.5688]], "relaxed_in": "r²SCAN", "starting_structure": "a calculated one from the Open Quantum Materials Database"}, "ground_state": {"method": "r²SCAN", "program": "dft", "energy_above_hull_meV_per_atom": 70, "magnetic_order": "antiferromagnetic"}, "notes_on_the_results": {"notes": ["In the calculated order, spins are opposed in 1/3 of the Mn1–Mn3 pairs at 2.83 Å and in 2/3 of the Mn1–Mn1 pairs at 2.89 Å. An element's sites are numbered as they come in the structure. The real crystal's pattern can be another.", "Spin–orbit coupling is added to the collinear state by second variation. In r²SCAN the spin moments within atomic spheres are Mn1 ±2.43, Mn2 ±3.02, Mn3 ±2.39, Mn4 ±3.15, Zn ±0.03, C ±0.05 μB.", "The easiest direction is [0.50 1 −0.39]. Spins along a cost 0.0351 meV per magnetic atom more, and along [0.50 1 0.05], the hardest, 0.1241. The barrier between the first two is K = 0.262 MJ/m³, to within about 0.001 from the k-points and how they are summed. The order has less symmetry than the crystal, and this is for the domain whose spins are reversed by the shortest step along [110] and kept by that along a.", "In meV per magnetic atom, the energy along a less that along [0.50 1 −0.39] is made of +0.046 from spin–orbit coupling in second variation with smearing, +0.000 from removing the smearing and −0.010 from the dipolar fields between the atoms (without a sample's shape). Half the change in each element's spin–orbit energy is Mn +0.036, Zn +0.010, C +0.000, N +0.000. That splits what two elements cause together equally between them, and would add up to the first part if second order were exact.", "Orbital moments are means over a site's atoms, projected on orthogonalised (Löwdin) atomic orbitals, in second variation, and positive where parallel to the atom's spin.", "The dipolar part is summed over the spin density of the run without spin–orbit coupling. It leaves out each atom's field on itself, taking an atom to be all the points that lie nearest to it. With touching spheres as the atoms, it would be −0.008 meV per magnetic atom, in place of −0.010.", "In its projected form, r²SCAN sees the spin density only along the direction that is being tested, so a tilt of the spins away from that direction has no exchange field. Symmetry lets the spins cant when they lie along some of these directions. The projected form leaves out the energy of that canting, which can exceed the whole anisotropy, and reverse its sign.", "The finest k-mesh has 1,408 points. The directions' energies are summed on it by tetrahedra, which have no smearing but converge more slowly with the k-mesh. The density, the spin and orbital moments and the elements' shares have a Gaussian smearing of 0.1 eV. The PAW data and the cutoff, of 561 eV, are the defaults of the DFT code.", "The remaining notes are on the crystal's structure and ground state.", "In its magnetic order, a distortion strains the crystal by up to 2.2% and shifts atoms by up to 0.05 Å, which is averaged out in the structure that is given."]}, "run_times": {"this_property": ["r²SCAN single point (24 atoms, 176 k-points, spin-polarised): 19 s on 16 vCPUs (Intel Xeon).", "NumPy and SciPy, dipolar sum over the spin density: 4 s on 16 vCPUs (Intel Xeon).", "r²SCAN single point with force-theorem magnetic anisotropy, continued from the converged state, 2 runs (24 atoms, 176 k-points, spin-polarised): 56 s and 4.0 min (1,408-point k-mesh for the non-self-consistent bands) on 16 vCPUs (Intel Xeon).", "Together these used 85 vCPU-minutes."]}}